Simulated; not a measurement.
{"formula": "Cs3Sb2Cl9", "space_group": "P-3m1", "property": "relaxed structure and ground state", "method": {"name": "vdW-DF-cx", "program": "VASP 6.6.1", "in_general": "The crystal is relaxed with density functional theory in VASP, a plane-wave PAW code, using vdW-DF-cx, a nonlocal van der Waals functional, with spin. DFT starts from a learned potential's guess (PET-MAD or PET-OMat) where that lies near the starting structure, and from the starting structure too where the guess goes far. A few collinear magnetic orders are tried wherever a moment survives, and the relaxation keeps the starting symmetry unless such an order lowers it. All this is at 0 K, for perfectly ordered crystals, without zero-point energy, spin–orbit coupling or a Hubbard U. VASP gives the energies, forces and stresses, and our own optimiser moves the atoms and the cell, with the stress corrected for the finite cutoff."}, "values": {"volume_Å3_per_atom": 32.67, "density_g_per_cm3": 3.49, "formation_energy_eV_per_atom": -1.602, "band_gap_eV": 2.27, "least_direct_gap_eV": 2.34, "magnetic_order": "none"}, "structure": {"cell": {"a": 7.549, "c": 9.27}, "sites": [["Cs", "1a", 0, 0, 0], ["Cs", "2d", "1/3", "2/3", 0.332], ["Sb", "2d", "1/3", "2/3", 0.812], ["Cl", "3e", 0.5, 0, 0], ["Cl", "6i", 0.1721, 0.8279, 0.6632]], "relaxed_in": "vdW-DF-cx", "starting_structure": "a measured one from the Crystallography Open Database", "before_relaxation": {"space_group": "P321", "cell": {"a": 7.633, "c": 9.345}, "sites": [["Cs", "1a", 0, 0, 0], ["Cs", "2d", "1/3", "2/3", 0.3241], ["Sb", "2d", "1/3", "2/3", 0.8139], ["Cl", "3e", 0.4706, 0, 0], ["Cl", "6g", 0.1517, 0.7947, 0.6781]]}}, "measured": ["The calculation began from the structure of COD 8104220 (Zeitschrift für Kristallographie 134, 142, 1971)."], "notes_on_the_results": {"notes": ["Relaxed Cs₃Sb₂Cl₉: space group P-3m1, 14 atoms in the primitive cell, 32.67 Å³ per atom, 3.49 g/cm³", "The crystal began in space group P321 with 14 atoms in the primitive cell, and ended within 0.03 Å of this higher symmetry.", "Neighbours: Cs1 has 12 Cl (6 at 3.77 and 6 at 3.85 Å) [CsCl₁₂ cuboctahedron]. Cs2 has 12 Cl (3 at 3.72, 3 at 3.77 and 6 at 3.78 Å) [CsCl₁₂ cuboctahedron]. Sb has 6 Cl (3 at 2.52 and 3 at 2.79 Å). Cl1 has 2 Sb at 2.79 Å (180° apart) and 4 Cs at 3.77 Å. Cl2 has 1 Sb at 2.52 Å and 4 Cs (1 at 3.72, 2 at 3.78 and 1 at 3.85 Å).", "DFT ends in this structure both from the starting structure and from a learned potential's guess.", "Formation energy: −1.602 eV per atom, from bcc Cs (space group Im-3m), rhombohedral Sb (space group R-3m) and Cl₂ molecules.", "Magnetism: no moments survive from a start with parallel spins.", "Band gap (vdW-DF-cx): 2.27 eV, indirect, from Γ to a point near k = (0, 0.17, 0.42). The least direct gap is 2.34 eV, at Γ. Here k is in the reciprocal axes of the conventional cell."]}, "run_times": {"this_calculation": ["VASP, vdW-DF-cx single point, 2 runs (14 atoms, 18 k-points, spin-polarised, light settings): 1.7 to 2.9 min each on 16 vCPUs.", "The learned potential PET-OMat, finite-difference Hessian to precondition DFT's relaxation, 3 runs (14 atoms): 8 to 11 s each on 4 vCPUs, summing to 27 s.", "VASP, vdW-DF-cx relaxation, 3 runs (14 atoms): from 8.1 min (4×4×4 k-mesh, 3 steps) to 10 min (18 k-points, 5 steps) on 16 vCPUs (Intel Xeon), summing to 26 min.", "VASP, vdW-DF-cx single point with band energies (14 atoms, 18 k-points, bands at 38 k-points): 3.4 min on 16 vCPUs (Intel Xeon).", "Together these used 9.3 vCPU-hours."]}}